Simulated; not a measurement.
{"formula": "K2MgBr6", "space_group": "C2/m", "property": "electric field gradients and quadrupole couplings", "method": {"name": "r²SCAN+rVV10", "program": "dft", "known_error": "In our tests on 74 crystals, 83 quadrupole couplings of various elements lay typically 10% from the measured ones, and within 25% four times in five, though small ones can be far off."}, "notes": ["The gradients are for atoms at rest. Vzz is the tensor's principal value of largest size. A coupling is the size of eQVzz/h, for the isotope's tabulated quadrupole moment Q (Stone, IAEA, INDC(NDS)-0833, 2021). A site's number counts its element's sites in the structure's order."], "caution": "Some of these results are doubtful; see the notes after them.", "structure": {"cell": {"a": 13.318, "b": 5.847, "c": 7.49, "beta": 104.33}, "sites": [["K", "4i", 0.3345, 0, 0.2778], ["Mg", "2a", 0, 0, 0], ["Br", "4i", 0.1622, 0, 0.8819], ["Br", "8j", 0.0982, 0.2527, 0.3035]], "relaxed_in": "r²SCAN+rVV10", "starting_structure": "a calculated one from the Alexandria database"}, "values": {"sites": {"K": {"Vzz_1e21_V_per_m2": 1.85, "asymmetry": 0.81, "isotope": "39K", "quadrupole_coupling_size_MHz": 2.69, "highest_NQR_line_MHz": 1.48}, "Mg": {"Vzz_1e21_V_per_m2": -2.45, "asymmetry": 0.54, "isotope": "25Mg", "quadrupole_coupling_size_MHz": 11.8, "highest_NQR_line_MHz": 3.36}, "Br1": {"Vzz_1e21_V_per_m2": 13.0, "asymmetry": 0.24, "Vzz_axis": "towards a neighbouring Mg", "isotope": "79Br", "quadrupole_coupling_size_MHz": 97.0, "highest_NQR_line_MHz": 49.0}, "Br2": {"Vzz_1e21_V_per_m2": 50.8, "asymmetry": 0.32, "Vzz_axis": "along b (towards a neighbouring Br)", "isotope": "79Br", "quadrupole_coupling_size_MHz": 379, "highest_NQR_line_MHz": 193}}}, "ground_state": {"method": "r²SCAN+rVV10", "program": "dft", "energy_above_hull_meV_per_atom": 110, "magnetic_order": "none"}, "notes_on_the_results": {"notes": ["By Löwdin's projections, Br1's p orbital along the axis of Vzz holds 1.86 electrons, and the two across it 1.95 each on average; Br2's p orbital along the axis of Vzz holds 1.48 electrons, and the two across it 1.94 each on average. These counts move charge from anions to cations, so they compare only between sites with like neighbours, and to about 0.03 electron. In our tests such counts followed large changes of a gradient, but not always those of about 10%.", "At K and Mg, a coarser mesh of k-points may change the gradient by up to a quarter, or by 0.04 × 10²¹ V/m² where it is small.", "Where the asymmetry is near 1, Vzz's sign and axis say little.", "The remaining notes are on the crystal's structure and ground state.", "In our runs, under 1% of the halogen-rich crystals that began from a measured structure were metals without moments. So the real crystal may distort, split its valences or take moments, and have a gap, though HSE06 seldom opened one in such a metal's own structure."]}, "run_times": {"this_property": ["r²SCAN+rVV10 single point with electric field gradients, 2 runs (9 atoms): 7 s (672 k-points) and 13 s (1,536 k-points) on 16 vCPUs (AMD EPYC).", "r²SCAN+rVV10 single point (9 atoms, 360 k-points): 16 s on 16 vCPUs (Intel Xeon).", "Together these used 9.6 vCPU-minutes."]}}